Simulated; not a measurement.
{"formula": "RbNpO2(NO3)3", "space_group": "R-3c", "property": "magnetic ground state among collinear orders", "method": {"name": "r²SCAN+U (U = 1 eV on Np)", "program": "dft", "known_error": "Our tests don't give its error for the magnetic order of a compound of Np or Pu, and it can choose the wrong order, or give one to a crystal that really has none."}, "notes": ["The moments are spins alone, and a site's is that within a sphere whose radius is about 0.4 of its atom's shortest bond.", "A label such as O1 counts that element's sites, in the structure's order.", "The values with spin–orbit coupling rest on a further run, with no atom moved and the spins started along c. All the others leave it out.", "The moments on neptunium are the spins alone, without the orbital moment, which opposes the spin and is usually as large or larger. The real moments on neptunium, and their order, may be quite different, or they may vanish.", "With spin–orbit coupling a gap in r²SCAN+U is usually too narrow, so it needn't be nearer the real one than the gap without."], "caution": "Some of these results are doubtful; see the notes after them.", "structure": {"cell": {"a": 9.376, "c": 18.852}, "sites": [["Rb", "6b", 0, 0, 0], ["Np", "6a", 0, 0, 0.25], ["N", "18e", 0.3102, 0, 0.25], ["O", "12c", 0, 0, 0.1576], ["O", "18e", 0.4395, 0, 0.25], ["O", "36f", 0.0295, 0.495, 0.9114]], "relaxed_in": "r²SCAN+U (U = 1 eV on Np)", "starting_structure": "a measured one from the Crystallography Open Database"}, "values": {"magnetic_order": "ferromagnetic", "kind_of_order_is_decided_in_this_method": false, "net_moment_μB_per_formula_unit": 1.0, "magnetisation_T": 0.049, "site_moments_μB": {"Np": 0.79, "O1": -0.04}, "with_spin_orbit": {"sizes_of_spin_moments_μB": {"Np": 0.73}, "net_spin_moment_μB_per_formula_unit": 0.94}, "without_it_on_the_same_k_points": {"sizes_of_spin_moments_μB": {"Np": 0.79}, "net_spin_moment_μB_per_formula_unit": 1.0}, "list_of_orders": [{"order": "spins opposed in none of the Np–Np pairs at 6.24 Å and all at 6.28 Å", "energy_meV_per_magnetic_atom": -0.1}, {"order": "spins opposed in all of the Np–Np pairs at 6.24 Å and none at 6.28 Å", "energy_meV_per_magnetic_atom": -0.1}, {"order": "spins opposed in half of the Np–Np pairs at 6.24 Å and none at 6.28 Å", "energy_meV_per_magnetic_atom": -0.1}, {"order": "spins opposed in half of the Np–Np pairs at 6.24 Å and all at 6.28 Å", "energy_meV_per_magnetic_atom": -0.1}, {"order": "parallel spins", "energy_meV_per_magnetic_atom": 0}]}, "ground_state": {"method": "r²SCAN+U", "program": "dft", "energy_above_hull_meV_per_atom": 0}, "notes_on_the_results": {"notes": ["By their coarse meshes of k-points, the list's energies can be several meV off.", "The lowest orders that were compared lie within 1 meV per magnetic atom of each other, so in this method the crystal would order only below about 10 K, if at all, unless other pairs of spins couple more strongly.", "The magnetic order is undecided, since the lowest states are too close to rank with confidence. One of them has opposed spins and no net moment, and the values are for another.", "This is the lowest state found from ten collinear starts. The list's distances and energies, per Np, are from rougher runs with fewer k-points, on the structure relaxed from parallel spins. The differences below zero are too small for those runs to tell, and weren't followed up. The list leaves out further states, from −0.1 up.", "An order of the f orbitals strains the crystal by up to 0.3% and shifts atoms by up to 0.02 Å, which is averaged out in the structure that is given.", "The electrons with a U may settle in several states, and this is the lowest that a search found in this cell. The orbitals with a U have less symmetry than the starting structure, and the atoms were free to follow. A run that starts from free atoms' orbitals, with high parallel spins, ends instead in a metal. That lies 39 meV per atom above the lowest state that a search of the orbitals finds, with both on a starting guess that a learned potential had relaxed and DFT hadn't."]}}